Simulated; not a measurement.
{"formula": "Y5Fe2Te2", "space_group": "Cmcm", "property": "magnetic ground state among collinear orders", "method": {"name": "r²SCAN+rVV10", "program": "dft", "known_error": "On metals of V to Ni other than oxides and halides in our tests, it told rightly whether a magnet has a net moment or is an antiferromagnet in 82 of 96, made strong magnets' net moments 14% too large on average, and gave moments to 13 of 22 that have no magnetic order. Its competing phases and elements may have used one too. Put on one zero, their energies agreed within 0.13 meV per atom in nine of ten, but about one magnetic run in fifty ended in another state."}, "notes": ["The moments are spins alone, and a site's is that within a sphere whose radius is about 0.4 of its atom's shortest bond.", "A label such as Y1 counts that element's sites, in the structure's order.", "The values with spin–orbit coupling rest on a further run, with no atom moved and the spins started along c. All the others leave it out.", "r²SCAN+rVV10 can give a metal moments that are too large, or that the real one lacks, and can choose the wrong order."], "caution": "Some of these results are doubtful; see the notes after them.", "structure": {"cell": {"a": 3.993, "b": 15.124, "c": 15.11}, "sites": [["Y", "4c", 0, 0.1065, 0.25], ["Y", "8f", 0, 0.2447, 0.6259], ["Y", "8f", 0, 0.4644, 0.1199], ["Fe", "4c", 0, 0.3248, 0.25], ["Fe", "4c", 0, 0.9056, 0.25], ["Te", "8f", 0, 0.1178, 0.0386]], "relaxed_in": "r²SCAN+rVV10", "starting_structure": "a measured one from the Crystallography Open Database"}, "values": {"magnetic_order": "antiferromagnetic", "kind_of_order_is_decided_in_this_method": true, "net_moment_μB_per_formula_unit": 0.0, "site_moments_μB": {"Y1": [0.03, -0.03], "Y2": [0.26, -0.26], "Y3": [0.27, -0.27], "Fe1": [2.3, -2.3], "Fe2": [2.35, -2.35]}, "with_spin_orbit": {"sizes_of_spin_moments_μB": {"Y": {"from": 0.03, "to": 0.27}, "Fe": 2.32}}, "without_it_on_the_same_k_points": {"sizes_of_spin_moments_μB": {"Y": {"from": 0.03, "to": 0.27}, "Fe": 2.32}}, "list_of_orders": [{"order": "the ground state's order (spins opposed in none of the Fe1–Fe2 pairs at 2.34 Å, all at 6.34 Å and none of the Fe2–Fe2 pairs at 8.07 Å)", "energy_meV_per_magnetic_atom": -6.4}, {"order": "spins opposed in none of the Fe1–Fe2 pairs at 2.34 Å, all at 6.34 Å and half of the Fe2–Fe2 pairs at 8.07 Å", "energy_meV_per_magnetic_atom": -0.7}, {"order": "parallel spins", "energy_meV_per_magnetic_atom": 0}, {"order": "spins opposed in all of the Fe1–Fe2 pairs at 2.34 Å, all at 6.34 Å and half of the Fe2–Fe2 pairs at 8.07 Å", "energy_meV_per_magnetic_atom": 237}]}, "ground_state": {"method": "r²SCAN+rVV10", "program": "dft", "energy_above_hull_meV_per_atom": 22}, "notes_on_the_results": {"notes": ["By their coarse meshes of k-points, the list's energies can be several meV off.", "Spins are parallel out to 6.11 Å, and opposed in all of the Fe1–Fe2 pairs at 6.34 Å and in all at 7.49 Å. The pairs that Te bridges at over 140° are Y–Te–Y at 6.39 Å (156°), all opposed.", "This is the lowest state found from 27 collinear starts. The list's distances and energies, per Fe, are from rougher runs with fewer k-points, on the structure relaxed from parallel spins. With the two compared states relaxed and with the full k-points, this state lies 11.8 meV per Fe below parallel spins. The list leaves out further states, from +3.6 up."]}}